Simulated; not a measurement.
{"formula": "ZrO2", "space_group": "Pbca", "property": "point defect", "of": {"defect": "Ho on Zr's site"}, "method": {"name": "HSE06 supercell at one k-point, with the atoms held where r²SCAN left them after a search in PBEsol, and corrected for its size, with the 4f electrons of Ho held in the core, as many as Ho³⁺ has", "program": "VASP 6.6.1, with our DFT code for the band gap and the permittivities, and pydefect 0.10.1 for the correction", "known_error": "This sort of defect wasn't checked systematically, but donors' levels deeper than 0.1 eV were 0.3 eV from measured ones on average, and anion vacancies' 0.5 eV; any level at which the 4f shell of Ho gains or loses an electron is missing, and so is any charge that needs one; it binds localised holes less deeply than our study in r²SCAN, by up to 2 eV in the widest gaps."}, "notes": ["Charges from +1 to −1 were calculated, in a supercell of 96 atoms whose images lie 10.5 Å apart. There, at one mean-value k-point, away from Γ, VASP relaxed nine defect structures with PBEsol, and then, with r²SCAN, the best at each charge that the defect held. A relaxation stops, often at its first step in the second functional, once it is predicted to gain under 4 meV more in the first or 8 meV in the second, and that gain is counted. One that runs out of steps may have up to 50 meV left. The size correction (after Kumagai and Oba) uses a static permittivity of 22 to 28 by axis.", "The 4f electrons of Ho are held in the core, so any band edge, level or trapping that they would bring is left out.", "This Ho has no valence electron left to give once the defect's charge is −1, so at +1 the further holes are on the host's atoms. Only the nearest neighbours are listed, so longer bonds may be left out.", "The remaining notes are on the crystal's structure and ground state.", "The gap in r²SCAN is typically 20 to 30% too narrow, by our tests."], "caution": "Some of these results are doubtful; see the notes after them.", "structure": {"cell": {"a": 5.099, "b": 10.092, "c": 5.27}, "sites": [["Zr", "8c", 0.247, 0.1156, 0.0342], ["O", "8c", 0.0021, 0.0222, 0.7388], ["O", "8c", 0.1277, 0.7104, 0.3742]], "relaxed_in": "r²SCAN", "starting_structure": "a calculated one from the Materials Project"}, "values": {"host_band_gap_eV": 5.38, "stable_charges": [1, -1], "transition_levels": [{"charges": "+1/-1", "above_valence_band_eV": 0.94, "below_conduction_band_eV": 4.43}]}, "ground_state": {"method": "r²SCAN", "program": "our DFT code", "energy_above_hull_meV_per_atom": 13, "magnetic_order": "none"}, "notes_on_the_results": {"notes": ["VASP then ran HSE06 on three of the defect's structures and on the perfect cell, with the atoms held. Those are the states that were stable in r²SCAN or might become so, and the hybrid hasn't tested any other charge. The valence-band top is the perfect cell's highest level, moved by r²SCAN's step from its k-point to the true top, and the gap of 5.4 eV is HSE06's by our DFT code.", "As the Fermi level rises through the gap, the defect's charge goes from +1 to −1. (+1/−1) lies 0.94 eV above the valence-band top and 4.43 eV below the conduction-band bottom. It takes more than one electron at once (negative U), and there the charge 0 lies 0.26 eV higher.", "Counting from the valence-band top, the study from r²SCAN's energies, in the same gap, has (+1/0) at 0.81 eV; (0/−1) at 0.83 eV. That study's energy at a charge of 0 isn't plain r²SCAN's, whose self-interaction tends to spread a carrier. The trapped hole's energy is taken from its orbital, as calculated in the same structure without that carrier.", "At a charge of −1, it has 7 O at 2.16 to 2.32 Å, where Zr had 7 O at 2.05 to 2.23 Å. At a charge of +1, it has 7 O at 2.16 to 2.30 Å, where Zr had 7 O at 2.05 to 2.23 Å, and lies 0.3 Å off the site, and one O atom has moved 0.9 Å off its site, and two O have formed a bond of 1.52 Å.", "At a charge of +1, HSE06 leaves a force of 1.1 eV/Å, net of any in the perfect cell, on an atom, so that state might gain up to some tenths of an eV by relaxing. With self-interaction taken out, the study in r²SCAN traps a hole 0.83 eV from the valence-band top, at a charge of 0. Methods can differ by half an eV or more on such a carrier, even on one structure.", "HSE06 often makes so wide a gap too narrow, by a few tenths of an eV or, in the widest, by over 2 eV, so levels may lie further from one edge or both than is given, and one just inside the true gap may be missed.", "The remaining notes are on the crystal's structure and ground state.", "The crystal lies 13 meV per atom above another structure of this formula, a measured one (COD 2300296) in space group P2_1/c."]}, "run_times": {"this_property": ["Our DFT code, r²SCAN single point (24 atoms, 48 k-points): 15 s on 4 vCPUs (AMD EPYC).", "Our DFT code, HSE06 single point with band energies (24 atoms, 18 k-points, bands at 3 k-points): 66 s on 16 vCPUs (AMD EPYC).", "Our DFT code, r²SCAN single point with band energies (24 atoms, 64 k-points, bands at 4 k-points): 18 s on 4 vCPUs (AMD EPYC).", "Our DFT code, r²SCAN DFPT Γ-point phonons, permittivity and Born charges with their ground state (24 atoms, 48 k-points, further k-points of its own for the field's response): 71 s on 16 vCPUs (AMD EPYC).", "pydefect, finite-size charge corrections, 19 runs: 2 to 4 s each on 4 vCPUs (AMD EPYC), summing to 43 s.", "Its runs, timed or not, include those on the perfect crystal, and the semilocal search for the defect's structures."]}}